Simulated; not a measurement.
{"formula": "Sr2NF", "space_group": "R-3m", "property": "electronic permittivity and Born charges", "method": {"name": "HSE06 perturbation theory, with the ions held, on the structure from r²SCAN", "program": "dft", "known_error": "In our tests of HSE06 on 19 crystals without moments, the electronic permittivity was typically 2% from the measured one, and at worst 35% too low."}, "notes": ["The indices and the reflectance, at normal incidence, hold well below the gap and above the vibrations, and the polarisability is by Clausius and Mossotti's relation. A single permittivity is a mean over directions, and the single index and the reflectance follow from the mean electronic permittivity. The principal indices are listed lowest first, and the birefringence is their spread.", "Tensors have x along a and y in the plane of a and b, and a Born tensor is that of the atom at its site's listed position, with a row for each direction of the field.", "The structure's stability wasn't tested in HSE06.", "The remaining notes are on the crystal's structure and ground state.", "The gap in r²SCAN is typically 20 to 30% too narrow, by our tests."], "caution": "Some of these results are doubtful; see the notes after them.", "values": {"electronic_permittivity": 3.95, "refractive_index": 1.99, "principal_refractive_indices": [1.877, 2.041, 2.041], "birefringence": 0.164, "reflectance_below_the_gap": 0.109, "electronic_polarisability_Å3_per_formula_unit": 8.92, "electronic_permittivity_tensor": [[4.17, 0, 0], [0, 4.17, 0], [0, 0, 3.52]], "born_charges_e": [{"site": "Sr", "mean": 2.25, "tensor": [[2.41, 0, 0], [0, 2.41, 0], [0, 0, 1.93]]}, {"site": "N", "mean": -2.89, "tensor": [[-3.36, 0, 0], [0, -3.36, 0], [0, 0, -1.94]]}, {"site": "F", "mean": -1.61, "tensor": [[-1.46, 0, 0], [0, -1.46, 0], [0, 0, -1.92]]}]}, "structure": {"cell": {"a": 3.772, "c": 18.341}, "sites": [["Sr", "6c", 0, 0, 0.2588], ["N", "3a", 0, 0, 0], ["F", "3b", 0, 0, 0.5]], "relaxed_in": "r²SCAN", "starting_structure": "a calculated one from the Alexandria database"}, "ground_state": {"method": "r²SCAN", "program": "dft", "energy_above_hull_meV_per_atom": 0, "magnetic_order": "none"}, "notes_on_the_results": {"notes": ["Those differ slightly, which adds to the error of any difference between the runs, and can by itself fail a check.", "The field's first k-mesh was too coarse, so HSE06's response is from a finer one."]}, "run_times": {"this_property": ["HSE06 single point (4 atoms, 64 k-points): 13 s on 16 vCPUs (Intel Xeon).", "HSE06 DFPT permittivity and Born charges with their ground state (4 atoms, 64 k-points): 54 s on 16 vCPUs (Intel Xeon).", "HSE06 DFPT permittivity and Born charges with their ground state (4 atoms, 256 k-points, further k-points of its own for the field's response): 24 s on 16 vCPUs (Intel Xeon).", "Together these used 24 vCPU-minutes."]}}